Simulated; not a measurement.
{"formula": "C22H24Cl2N2O4", "space_group": "P-1", "property": "orbital make-up of the electronic states", "method": {"name": "r²SCAN+rVV10, with Löwdin's projections of the states", "program": "our DFT code", "known_error": "In our tests on 61 crystals, our DFT code and VASP agreed within 0.05 eV on a centre and 1 point on a share nine times in ten, but another choice of orbitals often changes a share by 10 to 60% of itself, and typically moves a centre by 0.1 eV, or by 0.3 for an early metal's d and 0.7 for a metal's p."}, "notes": ["Our DFT code projects the states on free atoms' orbitals, made orthogonal by Löwdin's method, and our own script averages over energy, so counts and shares are approximate.", "A shell's centre is the mean energy of the middle 80% of its filled states, over all its element's atoms, and its marks are the means around their 10% and 90% points. Its count includes its share of the bonds, so a formally empty shell has one too.", "Energies are from the valence-band top, and states are counted down to −12 eV. A shell may have gaps between its marks, so its centre is a mean and needn't be a level. Weight in a distant band can pull a mark far out, and the centre too.", "The shares of the highest filled and the lowest empty state are means over any states that are degenerate with them. Those within 0.3 eV can differ, since a flatter band nearby can outweigh that state.", "The rest of the states lies in shells that aren't named, such as most elements' outer s, or in no orbital, as between the atoms."], "caution": "Some of these results are doubtful; see the notes after them.", "structure": {"cell": {"a": 8.481, "b": 8.586, "c": 9.429, "alpha": 119.41, "beta": 116.13, "gamma": 88.46}, "sites": [["C", "2i", 0.0018, 0.0821, 0.1748], ["C", "2i", 0.1104, 0.6459, 0.2733], ["C", "2i", 0.1173, 0.0919, 0.9739], ["C", "2i", 0.1261, 0.1744, 0.1649], ["C", "2i", 0.2752, 0.684, 0.2647], ["C", "2i", 0.3231, 0.833, 0.2601], ["C", "2i", 0.3655, 0.5639, 0.7584], ["C", "2i", 0.4232, 0.2767, 0.7688], ["C", "2i", 0.4743, 0.8543, 0.2415], ["C", "2i", 0.47, 0.4222, 0.7578], ["C", "2i", 0.4789, -0.0117, 0.771], ["H", "2i", 0.0409, 0.7565, 0.2851], ["H", "2i", 0.0176, 0.5162, 0.1466], ["H", "2i", 0.1447, 0.6295, 0.3903], ["H", "2i", 0.2406, 0.9323, 0.2696], ["H", "2i", 0.2889, 0.5337, 0.6157], ["H", "2i", 0.27, 0.5615, 0.806], ["H", "2i", 0.3397, 0.4493, 0.258], ["H", "2i", 0.3063, 0.2644, 0.785], ["H", "2i", 0.3404, 0.9665, 0.7445], ["H", "2i", 0.431, 0.9823, 0.0881], ["H", "2i", 0.4577, 0.7001, 0.848], ["H", "2i", 0.5013, 0.8625, 0.6761], ["O", "2i", 0.2155, 0.1851, 0.963], ["O", "2i", 0.2467, 0.3182, 0.2997], ["N", "2i", 0.3815, 0.5635, 0.2579], ["Cl", "2i", 0.0119, 0.1715, 0.3898]], "relaxed_in": "r²SCAN+rVV10", "starting_structure": "a measured one from the Crystallography Open Database"}, "values": {"filled_shells": {"C 2p": {"electrons_per_atom": 2.7, "centre_eV": -5.67, "lower_mark_eV": -9.3, "upper_mark_eV": -2.3}, "H 1s": {"electrons_per_atom": 0.6, "centre_eV": -5.98, "lower_mark_eV": -10.1, "upper_mark_eV": -4.0}, "O 2p": {"electrons_per_atom": 4.6, "centre_eV": -3.66, "lower_mark_eV": -7.1, "upper_mark_eV": -0.8}, "N 2p": {"electrons_per_atom": 3.5, "centre_eV": -7.34, "lower_mark_eV": -11.5, "upper_mark_eV": -3.0}, "Cl 3p": {"electrons_per_atom": 5.1, "centre_eV": -3.61, "lower_mark_eV": -6.7, "upper_mark_eV": -1.7}}, "shares_within_0.3_eV_of_the_valence_band_top_percent": {"C 2p": 52, "O 2p": 26, "Cl 3p": 19, "the rest": 2}, "shares_within_0.3_eV_of_the_conduction_band_bottom_percent": {"C 2p": 50, "O 2p": 46, "H 1s": 1, "the rest": 3}, "shares_of_the_highest_filled_state_percent": {"C 2p": 52, "O 2p": 26, "Cl 3p": 20, "the rest": 2}, "shares_of_the_lowest_empty_state_percent": {"C 2p": 50, "O 2p": 46, "H 1s": 1, "the rest": 3}}, "ground_state": {"method": "r²SCAN+rVV10", "program": "our DFT code", "energy_above_hull_meV_per_atom": 215, "magnetic_order": "none"}, "notes_on_the_results": {"notes": ["What a shell has below the lowest energy that is counted, as in the 2s bands of N, O and F, is left out, so its count can be short. That limit may run through a band here, so the marks and centres of H 1s and N 2p may depend on it.", "The remaining notes are on the crystal's structure and ground state.", "The crystal's relaxation moved far from the starting structure.", "Its volume ends 9% smaller than in the measured structure from which it began. The calculation leaves out thermal and zero-point expansion.", "In our tests on crystals of molecules, so narrow a gap in r²SCAN+rVV10 was typically 25 to 40% narrower than HSE06's, which may itself be too narrow."]}, "run_times": {"this_property": ["Our DFT code, r²SCAN+rVV10 single point with density of states (54 atoms, 4×4×4 k-mesh, 8×8×8 k-mesh for the density of states): 2.5 min on 16 vCPUs (AMD EPYC)."]}}